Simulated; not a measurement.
{"formula": "Ba5Sb9", "space_group": "Fdd2", "property": "relaxed structure and formation energy", "method": {"name": "r²SCAN+rVV10", "program": "dft"}, "notes": ["A learned potential took the relaxation's first steps, and DFT finished it. No distortion of lower symmetry was looked for, except any that an order of spins or orbitals brings, so the crystal may be unstable against one.", "The values with spin–orbit coupling rest on a further run, with no atom moved. All the others leave it out.", "The hull is built from a list of measured and predicted phases of these elements, in the same method. Most of those were relaxed by a learned potential and then loosely by DFT, which in a few left the potential's cell as it was.", "The states at the Fermi level are averaged over about 0.1 eV.", "A label such as Ba1 counts that element's sites, in the structure's order.", "The formation energy is relative to bcc Ba and rhombohedral Sb.", "Our list of phases has no other structure of this formula, so none was compared."], "values": {"formation_energy_eV_per_atom": -0.882, "energy_above_hull_meV_per_atom": 76, "cohesive_energy_eV_per_atom": 3.47, "band_gap_eV": 0.0, "states_at_fermi_level_per_eV_per_atom": 0.3, "unenhanced_sommerfeld_coefficient_mJ_per_K2_per_mol_of_atoms": 0.71, "density_g_per_cm3": 5.62, "volume_Å3_per_atom": 37.65, "magnetic_order": "none", "formation_energy_with_spin_orbit_eV_per_atom": -0.886, "band_gap_with_spin_orbit_eV": 0.0, "states_at_fermi_level_with_spin_orbit_per_eV_per_atom": 0.29, "dimensions_of_bonding": 3, "is_polar": true, "nearest_neighbours_Å": {"Sb–Sb": 2.8, "Ba–Sb": 3.38}, "neighbours": {"Ba1": "10 Sb at 3.63 to 4.11 Å [1 more Sb at 4.59 Å]", "Ba2": "8 Sb at 3.38 to 4.04 Å [1 more Sb at 4.79 Å]", "Ba3": "10 Sb at 3.59 to 4.34 Å and 1 Ba at 4.34 Å [2 more Sb at 4.51 to 4.61 Å]", "Sb1": "2 Sb at 2.81 Å (109° apart) and 4 Ba (2 at 3.43 and 2 at 4.23 Å) [2 more Sb at 3.90 Å]", "Sb2 and Sb5": "2 Sb at 2.80 to 2.81 Å (101 to 109° apart) and 5 Ba at 3.38 to 4.11 Å [more Sb from 3.82 Å]", "Sb3": "1 Sb at 2.81 Å and 6 Ba at 3.47 to 3.80 Å", "Sb4": "2 Sb at 2.81 Å (88° apart) and 5 Ba (4 at 3.59 to 3.73 and 1 at 4.34 Å) [1 more Ba at 4.79 Å]"}, "lowest_mixture_of_other_formulas": [{"formula": "BaSb2", "space_group": "P2_1/m", "share_of_atoms": 0.643, "formation_energy_eV_per_atom": -0.903, "structure_is_from": "the Materials Project"}, {"formula": "Ba2Sb3", "space_group": "P2_1/c", "share_of_atoms": 0.357, "formation_energy_eV_per_atom": -1.057, "structure_is_from": "the Materials Project"}], "energy_above_that_mixture_meV_per_atom": 76}, "structure": {"cell": {"a": 17.727, "b": 20.934, "c": 11.362}, "sites": [["Ba", "8a", 0, 0, 0], ["Ba", "16b", 0.0151, 0.1066, 0.3686], ["Ba", "16b", 0.0244, 0.1941, 0.7832], ["Sb", "8a", 0, 0, 0.5963], ["Sb", "16b", 0.043, 0.3379, 0.6045], ["Sb", "16b", 0.1121, 0.2352, 0.4877], ["Sb", "16b", 0.1182, 0.0438, 0.7404], ["Sb", "16b", 0.1131, 0.1672, 0.0677]], "relaxed_in": "r²SCAN+rVV10", "before_relaxation": {"source": "a guess, made by putting other elements into another crystal's structure, and relaxing or resizing it with learned potentials", "space_group": "Fdd2", "cell": {"a": 17.771, "b": 21.216, "c": 11.497}, "sites": [["Ba", "8a", 0, 0, 0], ["Ba", "16b", 0.0162, 0.1066, 0.3636], ["Ba", "16b", 0.0257, 0.1961, 0.7834], ["Sb", "8a", 0, 0, 0.5886], ["Sb", "16b", 0.0393, 0.3357, 0.5982], ["Sb", "16b", 0.1116, 0.2344, 0.4871], ["Sb", "16b", 0.1156, 0.045, 0.7341], ["Sb", "16b", 0.1171, 0.1703, 0.0654]]}}, "notes_on_the_results": {"notes": ["The relaxed crystal is itself among the listed phases, one built by analogy with a form of Ba₅P₉.", "No moments survive from a start with parallel spins."], "on_the_method": {"known_error": "On compounds with a large volume per atom in our tests, it missed measured formation enthalpies by 0.06 eV per atom and volumes by 1.7% on average. Its competing phases and elements may have used any of our builds. Put on one zero, their energies agreed within 0.13 meV per atom in nine of ten, but about one magnetic run in fifty ended in another state."}}, "run_times": {"relaxation_and_ground_state": ["The learned potential PET-MAD, first guess at the structure, which DFT may not use (28 atoms): 12 s on 4 vCPUs (AMD EPYC).", "r²SCAN+rVV10 single point, 3 runs (28 atoms): from 17 s (32 k-points, spin-polarised, light settings) to 45 s (16 k-points, spin-polarised) on 16 vCPUs, summing to 1.7 min.", "r²SCAN+rVV10 relaxation, 2 runs (28 atoms): 2.1 min (45 k-points, 8 steps) and 2.7 min (96 k-points, 2 steps) on 16 vCPUs (Intel Xeon).", "r²SCAN+rVV10 single point with band energies (28 atoms, 45 k-points, bands at 52 k-points): 3.4 min on 16 vCPUs (Intel Xeon).", "r²SCAN+rVV10 single point with density of states (28 atoms, 3×3×3 k-mesh, 6×6×6 k-mesh for the density of states): 65 s on 16 vCPUs (Intel Xeon).", "r²SCAN+rVV10+SOC single point with density of states (28 atoms, 3×3×3 k-mesh, 6×6×6 k-mesh for the density of states): 6.1 min on 16 vCPUs (Intel Xeon).", "Together these used 4.6 vCPU-hours."]}}